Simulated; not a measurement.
{"material": "amorphous Sn₅₇Ga₃₄In₉ oxide", "family": "amorphous oxide semiconductors", "design": {"base": "Sn", "second": "In", "second_percent": 9, "third": "Ga", "third_percent": 34, "fourth": null, "fourth_percent": 0}, "nominal_atomic_percent": {"Ga": 12.21, "In": 3.23, "O": 64.09, "Sn": 20.47}, "method": "One cell of this glass, which learned potentials quenched from the melt and DFT then relaxed. One cell's values scatter about the glass's. Springs kept the hot anions from pairing. So fast a quench leaves more disorder than a real glass has, and the composition may really crystallise or unmix. VASP then calculated the cells in r²SCAN+rVV10 at one k-point, without spin. A cell counts as relaxed if no force is over 0.15 eV/Å. A learned potential proposes how the ions follow a strain or a field, and directions in which it slides are pinned. That can leave one cell's modulus a fifth too high. The moduli are Voigt's averages, an upper bound. Neighbours are counted within 1.32 times the cation's usual distance to its three nearest anions, and their means are over the cations. The mean bond length averages each kind of bond's median. The formation energy is from the elements' crystals and molecules, whose runs had their own cutoff and k-meshes, with no correction. The electrons' responses are plain r²SCAN's. ε∞ is from our DFT code, by perturbation theory on a 3×3×3 mesh, with the cells as VASP had relaxed them. The ions' part of κ is VASP's, with Born charges from a finite field at one k-point. The spectrum is VASP's, of independent electrons on a 3×3×3 mesh, with the empty bands raised by HSE06's shift. Tauc's line is fitted where α is 30,000 to 200,000 per cm, and no gap is given where it ends well below the cells' lowest transitions. The index is at 633 nm, from our DFT code's ε∞, with that spectrum's dispersion.", "check_against_measurements": {"summary": "Against measurements on dense films and bulk glasses of oxides and oxynitrides, this method's mean error, and its root-mean-square error in a change, were: density 1% low and 5% (45 cases); Young's modulus 18% low and 21% (29 cases); index 1% high and 3% (34 cases); dielectric constant κ 3% low and 37% (76 cases); Tauc gap 13% low and 23% (31 cases, and 1 with no value). Over amorphous materials of all sorts, they were 1% high and 2% for 50 bond lengths, and 1% high and 13% for 53 coordination numbers. No formation energy or thermal conductivity was compared. Those cases had ε∞ from VASP's finite field at one k-point, so the index and κ with our DFT code's ε∞ haven't been compared with measurements.", "properties": {"density": {"bar": "met", "least_change_taken_as_resolved": "12%"}, "Young's modulus": {"bar": "missed, with an error in a change of 21% (23% among films), against a bar of 11% and 64% for predicting no change", "least_change_taken_as_resolved": "26%"}, "refractive index": {"bar": "missed, with an error in a change of 4.1% among films, against a bar of 3.5% and 19% for predicting no change", "least_change_taken_as_resolved": "7%"}, "dielectric constant κ": {"bar": "missed, with an error in a change of 37% (45% among films), against a bar of 15% and 90% for predicting no change", "least_change_taken_as_resolved": "57%"}, "mean bond length": {"bar": "missed, with an error in a change of 2.7% among films, against a bar of 2% and 22% for predicting no change", "least_change_taken_as_resolved": "4%"}, "mean coordination number": {"bar": "missed, with an error in a change of 13% (15% among films), against a bar of 10% and 69% for predicting no change", "least_change_taken_as_resolved": "17%"}}}, "atoms_in_the_cell": {"Ga": 13, "In": 3, "O": 66, "Sn": 21}, "density_g_per_cm3": 6.079, "youngs_modulus_gpa": 115.611, "mean_coordination": 5.324, "mean_bond_length_angstrom": 2.017, "formation_energy_ev_per_atom": -1.843, "static_dielectric_constant": 12.261, "refractive_index": 2.035, "bulk_modulus_gpa": 112.81, "shear_modulus_gpa": 43.489, "electronic_dielectric_constant": 3.979, "hse06_gap_between_levels_at_gamma_ev": 2.643, "failures": [], "structure_from_the_learned_potential": {"cubic_cell_side_angstrom": 10.944, "positions_angstrom": {"Ga": [[10.77, 1.713, 7.898], [2.469, 4.507, 0.976], [4.853, 0.504, 5.415], [5.699, 4.473, 0.967], [0.531, 9.701, 1.39], [9.537, 5.921, 6.495], [6.763, 2.175, 3.11], [8.654, 3.337, 4.823], [6.323, 0.502, 9.305], [9.808, 9.891, 8.201], [7.318, 10.539, 0.911], [7.59, 8.055, 8.163], [10.351, 8.735, 4.853]], "In": [[0.591, 4.032, 4.046], [3.833, 7.649, 1.82], [1.799, 10.412, 8.963]], "O": [[0.468, 8.997, 8.18], [10.151, 2.744, 9.432], [3.258, 1.798, 0.846], [9.614, 0.559, 7.105], [5.239, 1.638, 4.038], [3.813, 9.92, 5.205], [5.467, 7.556, 6.577], [7.726, 8.737, 1.053], [2.937, 6.494, 6.458], [2.282, 6.276, 1.347], [5.502, 6.21, 1.609], [10.299, 2.36, 4.185], [5.263, 4.742, 7.396], [7.964, 0.473, 10.264], [7.83, 6.445, 7.044], [1.716, 10.344, 0.149], [1.599, 6.025, 8.58], [7.891, 1.616, 4.737], [0.606, 3.295, 7.332], [2.568, 1.338, 4.598], [2.282, 3.962, 5.358], [2.998, 8.867, 8.035], [7.699, 0.737, 2.318], [7.393, 4.171, 0.229], [6.935, 7.167, 4.391], [7.936, 3.706, 3.079], [6.24, 9.365, 8.795], [3.792, 7.42, 3.942], [3.564, 10.927, 2.564], [0.612, 10.892, 2.949], [10.591, 7.369, 6.18], [4.993, 4.928, 4.575], [1.343, 6.071, 4.114], [9.842, 5.367, 8.199], [8.486, 9.222, 6.958], [9.844, 10.698, 1.167], [7.522, 6.745, 9.714], [1.887, 8.691, 2.473], [9.782, 2.416, 1.408], [6.292, 10.242, 5.291], [7.8, 3.351, 8.317], [5.53, 2.268, 9.304], [10.889, 7.959, 0.71], [5.57, 8.819, 2.727], [10.72, 0.247, 9.338], [1.636, 3.645, 10.521], [1.174, 9.177, 5.372], [9.802, 5.258, 10.642], [7.135, 3.896, 5.817], [3.066, 3.468, 8.25], [6.787, 0.894, 7.457], [8.469, 6.343, 1.637], [10.114, 7.92, 3.284], [1.515, 0.879, 7.403], [8.966, 8.73, 9.38], [4.527, 6.491, 9.4], [5.441, 2.993, 2.03], [9.784, 4.744, 5.161], [4.114, 4.293, 10.941], [9.309, 10.27, 4.525], [2.555, 3.779, 2.704], [4.021, 8.792, 0.055], [10.836, 4.953, 2.239], [3.546, 0.513, 9.506], [4.434, 1.833, 6.636], [5.665, 0.042, 0.17]], "Sn": [[4.577, 8.383, 9.091], [0.62, 6.902, 2.411], [9.68, 0.787, 3.061], [3.68, 2.099, 2.859], [0.413, 4.434, 9.111], [9.059, 7.521, 0.016], [1.488, 7.808, 6.993], [6.954, 7.379, 2.401], [5.295, 8.529, 4.798], [3.636, 2.542, 9.957], [3.199, 5.629, 4.608], [6.282, 5.767, 5.87], [9.731, 1.27, 10.734], [3.505, 5.439, 8.121], [2.442, 2.374, 6.505], [2.216, 10.245, 3.99], [8.172, 4.896, 9.351], [8.021, 0.024, 5.994], [9.064, 4.353, 1.497], [3.669, 10.746, 0.549], [6.129, 2.867, 7.378]]}}, "structure_relaxed_by_dft": {"cubic_cell_side_angstrom": 10.945, "positions_angstrom": {"Ga": [[10.767, 1.719, 7.903], [2.457, 4.51, 0.975], [4.875, 0.498, 5.44], [5.702, 4.473, 0.961], [0.535, 9.7, 1.381], [9.543, 5.924, 6.488], [6.762, 2.17, 3.121], [8.654, 3.345, 4.82], [6.32, 0.501, 9.301], [9.811, 9.89, 8.202], [7.321, 10.531, 0.911], [7.598, 8.053, 8.155], [10.343, 8.739, 4.869]], "In": [[0.601, 4.023, 4.039], [3.834, 7.651, 1.823], [1.805, 10.42, 8.959]], "O": [[0.475, 8.997, 8.195], [10.134, 2.764, 9.444], [3.255, 1.793, 0.849], [9.599, 0.567, 7.114], [5.23, 1.633, 4.047], [3.813, 9.927, 5.208], [5.462, 7.566, 6.589], [7.732, 8.729, 1.05], [2.937, 6.491, 6.468], [2.281, 6.284, 1.345], [5.509, 6.216, 1.606], [10.297, 2.356, 4.185], [5.261, 4.746, 7.407], [7.965, 0.474, 10.259], [7.832, 6.448, 7.041], [1.724, 10.341, 0.141], [1.598, 6.028, 8.601], [7.871, 1.627, 4.751], [0.608, 3.303, 7.329], [2.54, 1.35, 4.589], [2.29, 3.968, 5.363], [3.012, 8.875, 8.028], [7.699, 0.725, 2.328], [7.401, 4.157, 0.224], [6.93, 7.161, 4.394], [7.937, 3.711, 3.072], [6.25, 9.371, 8.788], [3.785, 7.431, 3.951], [3.561, 10.923, 2.568], [0.615, 10.901, 2.939], [10.605, 7.371, 6.191], [4.992, 4.942, 4.579], [1.338, 6.072, 4.116], [9.84, 5.361, 8.196], [8.501, 9.211, 6.933], [9.84, 10.696, 1.157], [7.52, 6.733, 9.709], [1.885, 8.693, 2.478], [9.782, 2.414, 1.408], [6.307, 10.232, 5.276], [7.803, 3.326, 8.325], [5.528, 2.271, 9.302], [10.877, 7.957, 0.72], [5.574, 8.823, 2.724], [10.732, 0.262, 9.344], [1.627, 3.632, 10.517], [1.18, 9.182, 5.377], [9.809, 5.268, 10.644], [7.137, 3.909, 5.823], [3.064, 3.461, 8.25], [6.769, 0.885, 7.438], [8.467, 6.336, 1.645], [10.099, 7.915, 3.295], [1.514, 0.876, 7.393], [8.968, 8.73, 9.385], [4.533, 6.491, 9.411], [5.437, 2.991, 2.031], [9.798, 4.751, 5.145], [4.11, 4.299, 10.93], [9.318, 10.288, 4.521], [2.555, 3.776, 2.706], [4.029, 8.788, 0.047], [10.846, 4.948, 2.231], [3.551, 0.517, 9.502], [4.431, 1.847, 6.633], [5.665, 0.04, 0.172]], "Sn": [[4.59, 8.381, 9.084], [0.615, 6.905, 2.416], [9.687, 0.787, 3.052], [3.678, 2.095, 2.86], [0.412, 4.434, 9.108], [9.057, 7.506, 0.012], [1.496, 7.817, 6.998], [6.961, 7.383, 2.406], [5.294, 8.531, 4.799], [3.638, 2.542, 9.961], [3.194, 5.639, 4.617], [6.277, 5.774, 5.882], [9.724, 1.275, 10.732], [3.5, 5.435, 8.139], [2.443, 2.374, 6.501], [2.211, 10.254, 3.993], [8.179, 4.882, 9.35], [8.025, 0.023, 5.989], [9.069, 4.354, 1.495], [3.673, 10.74, 0.551], [6.129, 2.871, 7.376]]}}, "run_times": ["r²SCAN response to a field in our DFT code, 4 runs (103 atoms): 30 to 36 s each on one H100."]}